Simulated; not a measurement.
{"property": "XPS core-level shifts at a defect", "host": "cubic BN", "formula": "BN", "space_group": "F-43m", "defect": "a vacancy of N", "symbol": "v_N(+3)", "charge": 3, "series": ["Core-level shifts of the host's atoms around native defects in cubic BN"], "method": "Every value is calculated by DFT, and not measured, in the plane-wave PAW program VASP 6.6.1. The cell has 216 sites, on a lattice from r²SCAN in our DFT code, with one mean-value k-point, a cutoff of 410 eV and the PAW files B_GW and N. The start is the lowest state of this charge in an earlier search of many sites, shapes and spins, in r²SCAN and HSE06. Its relaxation is in the meta-GGA r²SCAN, as a closed shell. That state's bonds, charges and core levels are used to choose at most three atoms, within 5.5 Å of the defect. On that structure, r²SCAN, the screened hybrid HSE06 and the GGA PBEsol give each one's binding energy as the difference of two total energies (ΔSCF), without and with a whole core hole. Its electron leaves the cell, the valence electrons relax, and the atoms and the other core electrons are held. The hole has no spin, and there is no spin–orbit coupling. Such an energy holds a constant of the PAW file, so only its shift is given, from a reference in the same supercell. Our own code aligns each cell with the perfect one by its far atoms' core levels, and takes out the potential of a charged defect's images, as Kumagai and Oba's point charges (Phys. Rev. B 89, 195205) in the crystal's calculated static permittivity. Bader charges are from critic2, with the smooth valence density summed in the whole density's basins, so they can differ from all-electron ones. The warm-ups start from neutral atoms' density, which in a charged cell draws a harmless warning from VASP's mixer (BRMIX).", "definitions": "A positive shift is to a higher binding energy. It's that between two peaks of one sample, with one Fermi level, in the limit of few defects. A defect that moves the Fermi level also moves all the peaks together, which isn't counted. A charged defect's own potential is counted, with no screening by free carriers or by a nearby defect of the other sign. The initial-state part is from the Kohn–Sham core level in the ground state, and the screening part is the rest, which is negative where the electrons screen the hole better than at the reference. The final state is the one that an SCF with a closed shell reached, and there are no satellites, widths or intensities. Few atoms lie beside a dilute defect, so a shift doesn't show that its peak could be seen. A small v is a vacancy.", "lab_check": "This method missed its lab check, whose mark was a mean miss of 25%. On 36 shifts of a host's atom with one or two known bonds changed, r²SCAN's mean miss was 0.63 eV, or 56% of the measured shifts' mean size (59% in HSE06 and 52% in PBEsol). Of the 34 that were measured at 0.3 eV or more, it gave 33 the right sign and 1 almost no shift, but it gave the smaller shift of Si–H in silicon the wrong sign. All are lines of O, C, Si, Ge or As, so no metal's line was checked, and none was measured at a lone defect in a bulk crystal. They are of the same bond at a surface, at an interface or in a film, where its strain, screening and charge differ. Our shift was too large in 13 of the 14 where our defect was charged (mostly O–H), and too small in 15 of the 22 where it was neutral. On 6 shifts between two forms of a guest, mostly in heavily doped or implanted samples, r²SCAN's mean miss was 2.55 eV (89%), with every sign right. Most of that miss is from two shifts in SiO₂ between forms of opposite charge, which it made about 2.5 times too large.", "known_error": "In our tests in r²SCAN, a cell about twice as large moved 35 shifts at 16 charged defects by a mean 0.02 eV (1.5% of their mean size) and at most 0.08, and 12 shifts at 6 neutral ones by a mean 0.04 eV (6%) and at most 0.15, at a deep defect in silicon. A cutoff of 600 eV with harder PAW files for the light elements moved 20 shifts by a mean 0.01 eV (0.7%). Like atoms' core levels in the perfect cells differ by up to 0.04 eV, and mostly by under 0.01, so a shift of under 0.1 eV means little. Searching 61 defects again, with three times the random moves, found a lower state at 7 of their 183 stable charges (4%).", "notes": ["In our test on one pair of gas molecules, the frozen core of this PAW file for B made the B 1s shift 7% larger than all-electron ΔSCF's in PySCF."], "lines": [{"line": "B 1s", "atom": "B2", "which": "the B whose bonds the defect changes most, or one of several such, which is on or near a site of its own, 1.9 Å from the nearest part of the defect", "neighbours_in_r²SCAN": "3 N at 1.46 Å", "Bader_charge_in_r²SCAN_e": 2.19, "against": "the line of B in the perfect crystal", "note": "With the hole the far atoms feel only part of the charge that they do of a hole in the perfect crystal (73% in r²SCAN and 57% in PBEsol). So some charge may have fallen towards that hole, or another final state may lie close by, and this shift is less sure.", "shift_eV": {"r²SCAN": 2.35, "HSE06": 2.58, "PBEsol": 2.19}, "agreement_between_methods": "The three methods agree on the sign. They span 0.39 eV, or 16% of their mean size.", "parts_in_r²SCAN_eV": {"initial_state": 2.6, "screening": -0.25}, "alignment_and_images_included_in_r²SCAN_eV": 1.42, "reference_sites_in_r²SCAN": [{"neighbours": "4 N at 1.56 Å", "Bader_charge_e": 2.19}]}, {"line": "N 1s", "atom": "N6", "which": "of the N at and around the defect, the one with the largest initial-state shift, which is on or near a site of its own, 2.5 Å from the nearest part of the defect", "neighbours_in_r²SCAN": "4 B at 1.46 to 1.64 Å", "Bader_charge_in_r²SCAN_e": -2.19, "against": "the line of N in the perfect crystal", "shift_eV": {"r²SCAN": 2.16, "HSE06": 2.19, "PBEsol": 2.12}, "agreement_between_methods": "The three methods agree on the sign. They span 0.07 eV, or 3% of their mean size.", "parts_in_r²SCAN_eV": {"initial_state": 2.23, "screening": -0.07}, "alignment_and_images_included_in_r²SCAN_eV": 1.39, "reference_sites_in_r²SCAN": [{"neighbours": "4 B at 1.56 Å", "Bader_charge_e": -2.19}]}], "structure_in_r²SCAN": {"shape": "A 4-fold site of N is empty.", "largest_force_eV_per_Å": 0.02, "triplet_above_the_closed_shell_at_this_structure_and_k_point_eV": 1.96, "nearest_and_most_shifted_atoms": {"columns": "atom, x, y and z (Å from the defect's middle), Bader charge (e), and initial-state shift (eV; B 1s and N 1s) from its own site in the perfect crystal, or for one of the defect's own atoms from its reference", "rows": ["B1 1.107 1.107 -1.107 +2.19 +2.59", "B2 -1.107 1.107 1.107 +2.19 +2.60", "B3 1.108 -1.107 1.107 +2.19 +2.60", "B4 -1.107 -1.107 -1.108 +2.19 +2.60", "N5 0.005 -1.788 1.788 -2.19 +2.23", "N6 -1.788 0.005 1.788 -2.19 +2.23", "N7 -1.788 -1.788 -0.005 -2.19 +2.23", "N8 1.789 1.789 -0.006 -2.19 +2.23", "N9 1.789 0.006 -1.789 -2.19 +2.23", "N10 0.006 1.789 -1.789 -2.19 +2.23", "N11 -0.005 1.789 1.789 -2.19 +2.23", "N12 -1.789 1.789 0.005 -2.19 +2.23", "N13 1.789 -0.005 1.789 -2.19 +2.23", "N14 1.789 -1.789 0.005 -2.19 +2.23", "N15 -1.789 -0.005 -1.789 -2.19 +2.23", "N16 -0.005 -1.789 -1.789 -2.19 +2.23"]}, "primitive_cell_Å": ["1.8049 -1.8049 0.0000", "-1.8049 0.0000 -1.8049", "1.8049 1.8049 0.0000"], "supercell_matrix": [[-3, 0, 3], [-3, 0, -3], [-3, -6, -3]], "nearest_image_Å": 10.8}, "run_times": ["r²SCAN relaxation in VASP, with core levels and a triplet's single point (215 atoms): 295 s on 16 vCPUs (Intel Xeon).", "r²SCAN relaxation of the perfect cell in VASP, with core levels (216 atoms): 154 s on 16 vCPUs (AMD EPYC).", "r²SCAN single point in VASP, and its Bader charges in critic2, 2 runs (215 to 216 atoms): 134 to 168 s each on 16 vCPUs (AMD EPYC).", "r²SCAN single points without a core hole and with each, in VASP, from a semilocal warm-up, 3 runs (215 to 216 atoms): 161 to 571 s each on 16 vCPUs (AMD EPYC, Intel Xeon).", "HSE06 single point without a core hole, in VASP, from a semilocal warm-up, 2 runs (215 to 216 atoms): 535 to 555 s each on 16 vCPUs (AMD EPYC, Intel Xeon).", "HSE06 single point with a core hole, in VASP, from a semilocal warm-up, 4 runs (215 to 216 atoms): 319 to 566 s each on 16 vCPUs (AMD EPYC, Intel Xeon).", "PBEsol single points without a core hole and with each, in VASP, from a semilocal warm-up, 3 runs (215 to 216 atoms): 101 to 258 s each on 16 vCPUs (AMD EPYC, Intel Xeon).", "PBEsol single point without a core hole, in VASP, from a semilocal warm-up (216 atoms): 150 s on 16 vCPUs (AMD EPYC)."]}